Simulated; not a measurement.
{"formula": "Cu2Al2Se3S", "space_group": "C2", "property": "Seebeck coefficient against doping and temperature", "of": {"carriers": "holes"}, "method": {"name": "Boltzmann equation at a constant relaxation time, on r²SCAN's bands with spin–orbit coupling", "program": "The DFT code and BoltzTraP2 26.3.1"}, "notes": ["BoltzTraP2 interpolated the bands from 258 k-points that symmetry leaves distinct, and misses further points near the edges by about 1 meV.", "Each mass is that of one parabolic band with as many holes and the same conductivity or Seebeck coefficient.", "The values without an axis are for grains of all orientations side by side. In so low a symmetry the axes are the conductivity's principal ones, which are found anew at each doping and temperature.", "While one sign of carrier conducts, the coefficient depends on how the relaxation time changes with energy, and not on its length. The second set of values has scattering in proportion to the density of states, which in doped crystals missed measurements by more, nearly always falling short, and sometimes had the wrong sign.", "Doping only moves the Fermi level in the static crystal's bands, which is crude at 10²¹ per cm³. Phonon drag and polarons are left out, and whether the crystal can be so doped or so heated isn't calculated.", "The remaining notes are on the crystal's structure and ground state.", "r²SCAN puts Cu's and Ag's filled d levels too high, so such a compound's gap is typically 0.6 to 1.1 eV too narrow, and can close."], "caution": "Some of these results are doubtful; see the notes after them.", "values": {"net_doping_per_cm3": [1e+18, 1e+19, 1e+20, 1e+21], "seebeck_coefficient_microvolt_per_K": {"300 K": [505, 312, 152, 82], "600 K": [664, 467, 283, 150], "900 K": [759, 561, 367, 198]}, "seebeck_coefficient_with_scattering_by_density_of_states_microvolt_per_K": {"300 K": [416, 223, 66, 0], "600 K": [539, 342, 157, 29], "900 K": [625, 428, 235, 75]}, "seebeck_coefficient_by_axis_microvolt_per_K": {"best conducting": {"300 K": [493, 300, 137, 67], "600 K": [638, 441, 257, 131], "900 K": [734, 536, 343, 180]}, "second": {"300 K": [521, 328, 166, 84], "600 K": [677, 480, 293, 152], "900 K": [765, 567, 373, 199]}, "third": {"300 K": [536, 344, 194, 108], "600 K": [724, 527, 340, 183], "900 K": [803, 605, 409, 225]}}, "conductivity_over_relaxation_time_1e18_per_ohm_m_s": {"300 K": [0.031, 0.3, 2.6, 17], "600 K": [0.021, 0.21, 1.9, 15], "900 K": [0.015, 0.15, 1.5, 12]}, "conductivity_over_relaxation_time_by_axis_1e18_per_ohm_m_s": {"best conducting": {"300 K": [0.059, 0.57, 4.6, 23], "600 K": [0.034, 0.34, 3.1, 20], "900 K": [0.022, 0.22, 2.1, 16]}, "second": {"300 K": [0.022, 0.22, 2.0, 15], "600 K": [0.017, 0.17, 1.6, 13], "900 K": [0.013, 0.13, 1.2, 11]}, "third": {"300 K": [0.011, 0.11, 1.1, 12], "600 K": [0.011, 0.11, 1.1, 11], "900 K": [0.01, 0.1, 1.0, 10]}}, "undoped_seebeck_coefficient_microvolt_per_K": {"900 K": -744}, "undoped_seebeck_coefficient_with_scattering_by_density_of_states_microvolt_per_K": {"900 K": -915}, "undoped_seebeck_coefficient_by_axis_microvolt_per_K": {"best conducting": {"900 K": -656}, "second": {"900 K": -811}, "third": {"900 K": -774}}, "undoped_conductivity_over_relaxation_time_1e18_per_ohm_m_s": {"900 K": 0.0002}, "undoped_conductivity_over_relaxation_time_by_axis_1e18_per_ohm_m_s": {"best conducting": {"900 K": 0.00021}, "second": {"900 K": 0.0002}, "third": {"900 K": 0.0002}}, "undoped_carriers_of_each_sign_per_cm3": {"900 K": 1500000000000000.0}, "fermi_level_below_the_valence_band_top_eV": {"300 K": [-0.08, -0.02, 0.05, 0.19], "600 K": [-0.25, -0.13, -0.01, 0.15], "900 K": [-0.46, -0.28, -0.1, 0.1]}, "conductivity_mass_in_electron_masses": {"300 K": [0.92, 0.94, 1.1, 1.7], "600 K": [1.4, 1.4, 1.5, 1.9], "900 K": [1.9, 1.9, 1.9, 2.3]}, "seebeck_mass_in_electron_masses": {"300 K": [1.1, 1.1, 1.3, 2.9], "600 K": [1.9, 1.9, 2.1, 3.1], "900 K": [2.6, 2.6, 2.7, 3.1]}, "highest_power_factor_over_relaxation_time_1e10_W_per_m_K2_s": {"300 K": 11, "600 K": 34, "900 K": 48}, "doping_at_that_power_factor_per_cm3": {"300 K": 1e+21, "600 K": 1e+21, "900 K": 1e+21}, "seebeck_coefficient_at_that_power_factor_microvolt_per_K": {"300 K": 82, "600 K": 150, "900 K": 198}, "with_a_coefficient_of_at_least_100_microvolt_per_K": {"highest_power_factor_over_relaxation_time_1e10_W_per_m_K2_s": {"300 K": 8.1}, "doping_at_that_power_factor_per_cm3": {"300 K": 4e+20}, "seebeck_coefficient_at_that_power_factor_microvolt_per_K": {"300 K": 100}}, "gap_of_these_bands_eV": 1.66}, "structure": {"cell": {"a": 12.183, "b": 5.52, "c": 5.516, "beta": 116.53}, "sites": [["Cu", "4c", 0.1179, 0, 0.8519], ["Al", "4c", 0.1227, 0.4793, 0.3787], ["Se", "2a", 0, 0.7332, 0], ["Se", "4c", 0.2502, 0.7341, 0.7502], ["S", "2b", 0, 0.2471, 0.5]], "relaxed_in": "r²SCAN", "starting_structure": "a calculated one from the Open Quantum Materials Database"}, "ground_state": {"method": "r²SCAN", "program": "dft", "energy_above_hull_meV_per_atom": 4, "magnetic_order": "none"}, "notes_on_the_results": {"notes": ["The bands have a gap of 1.66 eV, against a gap of 1.67 eV without spin–orbit coupling.", "Within 0.3 eV of their top, the valence bands have maxima at Γ (one valley), at Γ (one valley, 0.16 eV lower) and at Γ (one valley, 0.23 eV lower).", "The undoped values hang on the gap, and the coefficient above all on the assumption that electrons and holes have the same relaxation time. At 900 K they hold only for a perfect crystal, since a real one's defects can outnumber so few carriers. At 900 K the coefficient can be tens of μV/K off, since the sums count no state over 18 kT from the Fermi level. At 300 and 600 K the gap is too wide for the sums to give them.", "The highest power factor is sought among the dopings of 10¹⁷ to 10²¹ per cm³ that give the coefficient the carriers' own sign, and leave the Fermi level within 0.5 eV of the gap. At 300, 600 and 900 K it is still rising at one of those limits. At 300 K its coefficient is under 100 μV/K in size, so the carriers' own conduction of heat would leave a poor thermoelectric."], "on_the_method": {"known_error": "In our only tests with gaps over 1 eV in r²SCAN, on three oxides and TiCoSb, whose gaps reach 2.2 eV, it fell short of all 14 measured coefficients, typically by a third."}}, "run_times": {"this_property": ["r²SCAN+SOC single point with band energies, 3 runs (8 atoms, 60 k-points): from 26 s (bands at 72 k-points) to 38 s (bands at 135 k-points) on 16 vCPUs (AMD EPYC), summing to 91 s.", "BoltzTraP2, band interpolation and Boltzmann transport (8 atoms, 16 bands, 258 irreducible k-points): 9 s on 4 vCPUs (AMD EPYC).", "BoltzTraP2, band interpolation and search for valleys (8 atoms, 16 bands, 258 irreducible k-points): 4 s on 4 vCPUs (AMD EPYC).", "Together these used 25 vCPU-minutes."]}}